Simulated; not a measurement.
{"formula": "LiAgPdF6", "space_group": "P-31c", "property": "refractive index and optical absorption", "method": {"name": "r²SCAN by independent particles, moved to HSE06's gap, without excitons, local fields, phonons or spin–orbit coupling", "program": "dft", "known_error": "In our tests on 54 crystals with direct gaps over 1.2 eV, it missed the refractive index measured below the gap by 3% on average, while Abbe numbers were about a quarter too high, and absorption near the edge was often only half the measured."}, "notes": ["The onsets share the error of HSE06's gap. We have no test on such crystals, and in our tests on nine compounds of Pd, Pt or Ir without moments, none an oxide, fluoride or chloride, HSE06 missed the measured gap by 0.3 eV on average, either way.", "Coordinates of k are in the reciprocal axes of the conventional cell.", "The remaining notes are on the crystal's structure and ground state.", "r²SCAN puts Cu's and Ag's filled d levels too high, so such a compound's gap is typically 1 to 2 eV too narrow, and can close."], "values": {"refractive_index_at_long_wavelengths": 2.19, "electronic_permittivity": 4.82, "refractive_index_at_589_nm": 3.26, "refractive_index_at_589_nm_by_polarisation": {"across c": 3.1, "along c": 3.56}, "birefringence_at_long_wavelengths": 0.128, "birefringence_at_589_nm": 0.458, "abbe_number": null, "onset_of_direct_absorption_at_1_per_μm_eV": 2.2, "onset_above_band_gap_eV": 0.03, "onset_of_direct_absorption_at_10_per_μm_eV": 2.27, "direct_absorption_at_589_nm_per_μm": 0, "efficiency_of_an_ideal_solar_cell_0.5_μm_thick_by_direct_absorption_percent": 18.4}, "structure": {"cell": {"a": 5.16, "c": 10.209}, "sites": [["Li", "2c", "1/3", "2/3", 0.25], ["Ag", "2b", 0, 0, 0], ["Pd", "2d", "2/3", "1/3", 0.25], ["F", "12i", 0.0141, 0.3623, 0.6444]], "relaxed_in": "r²SCAN", "starting_structure": "a calculated one from the Alexandria database"}, "ground_state": {"method": "r²SCAN", "program": "dft", "energy_above_hull_meV_per_atom": 1, "magnetic_order": "none"}, "notes_on_the_results": {"notes": ["Every transition is moved up by 1.02 eV, which makes the least direct gap 2.18 eV, as in HSE06. That is also its band gap, to within 0.02 eV.", "The transition across r²SCAN's least direct gap, at a point near k = (0.66, −0.31, 0.36), is forbidden or nearly so: its Kane energy 2|p|²/m is under 0.01 eV. No transition at that point up to 3.0 eV higher has a mean Kane energy of 1 eV. But absorption is strong just above that gap, so the transition across the least direct gap doesn't describe the edge.", "Up to 9 eV, the mean ε₂, smoothed by 0.1 eV, has 5 peaks, of which the lowest in energy and the most prominent are 17 at 2.4 eV, 3.6 at 3.4 eV, 3.0 at 6.4 eV and 6.4 at 7.1 eV.", "The mean index doesn't rise from 656 nm to 486, where it is 2.78 and 1.79, so it has no Abbe number.", "Sunlight (AM1.5G) offers 11.1 mA/cm² above the band gap of 2.17 eV, of which a film 500 nm thick on a mirror, with no reflection at its front, absorbs 10.7. With only the radiative loss of a perfect absorber with that gap, a film's efficiency would be 18.4%."]}, "run_times": {"this_property": ["HSE06 single point with band energies (18 atoms, 75 k-points, bands at 6 k-points): 47 s on 16 vCPUs (Intel Xeon).", "r²SCAN single point with independent-particle optics (18 atoms, 75 k-points, 144 bands, k·p interpolation between the k-points): 42 s on 4 vCPUs (Intel Xeon).", "r²SCAN single point with independent-particle optics (18 atoms, 75 k-points, 1 k-point for the optics, 34 empty bands): 22 s on 4 vCPUs (Intel Xeon).", "Together these used 17 vCPU-minutes."]}}